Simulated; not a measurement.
{"formula": "Pd2ZrAl", "space_group": "Fm-3m", "property": "relaxed structure and ground state", "method": {"name": "PBE", "program": "dft", "in_general": "The crystal is relaxed with density functional theory in a plane-wave PAW code, using PBE, a GGA functional, with spin. DFT starts from a learned potential's guess (PET-MAD or PET-OMat) where that lies near the starting structure, and from the starting structure too where the guess goes far. A few collinear magnetic orders are tried wherever a moment survives, and the relaxation keeps the starting symmetry unless such an order lowers it. All this is at 0 K, for perfectly ordered crystals, without zero-point energy, spin–orbit coupling, a Hubbard U or long-range dispersion forces."}, "values": {"volume_Å3_per_atom": 16.86, "density_g_per_cm3": 8.15, "formation_energy_eV_per_atom": -0.805, "band_gap_eV": 0.0, "magnetic_order": "none"}, "structure": {"cell": {"a": 6.461}, "sites": [["Pd", "8c", 0.25, 0.25, 0.25], ["Zr", "4a", 0, 0, 0], ["Al", "4b", 0.5, 0.5, 0.5]], "relaxed_in": "PBE", "starting_structure": "a calculated one from the Materials Project", "before_relaxation": {"space_group": "Fm-3m", "cell": {"a": 6.425}, "sites": [["Pd", "8c", 0.25, 0.25, 0.25], ["Zr", "4a", 0, 0, 0], ["Al", "4b", 0.5, 0.5, 0.5]]}}, "notes_on_the_results": {"notes": ["Relaxed Pd₂ZrAl: space group Fm-3m, 4 atoms in the primitive cell, 16.86 Å³ per atom, 8.15 g/cm³", "Neighbours: Pd has 4 Al at 2.80 Å, 4 Zr at 2.80 Å and 6 Pd at 3.23 Å. Zr has 8 Pd at 2.80 Å and 6 Al at 3.23 Å. Al has 8 Pd at 2.80 Å and 6 Zr at 3.23 Å.", "Formation energy: −0.805 eV per atom, from fcc Pd (space group Fm-3m), hcp Zr (space group P6_3/mmc) and fcc Al (space group Fm-3m).", "Magnetism: no moments. No lower state came from starting with parallel or opposed spins.", "Band gap (PBE): none, so it is a metal. The density of states at the Fermi level, averaged over about 0.1 eV, is 0.70 per eV per atom."]}, "run_times": {"this_calculation": ["PBE single point, 7 runs: from 6 s (8 atoms, 256 k-points, spin-polarised, light settings) to 13 s (4 atoms, 8×8×8 k-mesh, spin-polarised, light settings) on 4 vCPUs, summing to 68 s.", "PBE relaxation, 2 runs (4 atoms): 11 s (8×8×8 k-mesh, 5 steps) and 26 s (15×15×15 k-mesh, 4 steps) on 4 vCPUs (Intel Xeon).", "PBE single point with band energies (4 atoms, 9×9×9 k-mesh, bands at 132 k-points): 18 s on 4 vCPUs (Intel Xeon).", "Together these used 8.2 vCPU-minutes."]}}